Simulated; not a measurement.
{"what": "The passage of one H₂O molecule from the gas through monolayer h-BN with a four-atom hole (one N and its three neighbours) whose 6 rim atoms are replaced by O.", "series": ["Gases through monolayer h-BN with a four-atom hole (one N and its three neighbours) whose 6 rim atoms are replaced by O (the gas changes)", "H₂O through openings in monolayer h-BN (the opening changes)"], "method": "Plane-wave PAW DFT in VASP 6.6.1, with Gaussian smearing of 0.01 eV, and a correction of the energy for the cell's dipole. Structures, and every value that names no other method, are from r²SCAN+rVV10 on Γ alone, at its own lattice constant. Structures, paths and vibrations are on quicker settings (450 eV, coarser grids and softer datasets), and the values under energies are single points at 500 eV. At each minimum and top the next lower total moment was tried too. So was the next higher, if the free guest and the empty sheet have that much, if moments were opposed, or if the gap for turning a spin was under 1.2 eV. Where a low-lying state had two or more unpaired electrons on separate atoms, one start with those opposed was tried as well. The values of HSE06+D3(BJ), rev-vdW-DF2, RPBE+D3(0) are single points at those structures, from r²SCAN+rVV10's lowest spin state and any of another total within 0.4 eV, and not their own minima or saddles. D3 is added by the library dftd3, with no three-body term. The periodic cell is neutral, with one guest, and the sheet free-standing, with no substrate or field. Spin is collinear, with no spin–orbit coupling. Energies are static, with no zero-point or thermal terms, except where they say so.", "search": "The learned potential PET-MAD-S 1.6 proposed the structures. It relaxed the gas from 36 random places and turns within the sheet, each at a fixed height and within 2.7 Å of the defect's middle, and from ten above it. From 1 of the lowest of those in which the gas and the sheet stayed whole, it pulled the gas out to both sides, which gave 1 whole way through. r²SCAN+rVV10 followed the lowest from end to end, by our own optimiser: each image was relaxed across the path, with a spring to its proposed place, and the saddles of any highest humps were then converged with no spring. A saddle's order was tested only in the gas's own vibrations. Minima were relaxed in r²SCAN+rVV10 with every atom free and the cell fixed. No way was tried on which the gas comes out in pieces or changes atoms with the sheet, and reactions weren't searched for, so a lower route or minimum may exist.", "lab_check": "This kind missed four of its five marks against measurements, in r²SCAN+rVV10, one of them only for want of two rates. The barriers out of bilayer silica's cage for Ar, Kr and Xe are 1% under, 11% over and 22% over those that we infer from release temperatures on Ru (Zhong et al., Adv. Funct. Mater. 29, 1806583), so their rise from Ar to Xe is 57% too steep. Ten wells on graphene are 19% deeper in all than values scaled from graphite's, and neon's twice as deep. Three wells' heights are within 4%. Of twelve measured limits on rates through perfect sheets, ten are met, and for two we have no rate. We found no measured barrier for a known vacancy, boundary or hole, so those are unchecked.", "known_errors": "The search can miss a lower path or minimum. Eight random cases were searched again, harder and from another seed: seven gave the same within 2 meV, and one a top 16% higher. In cells 1.8 times as large, three cases on graphene and h-BN had tops and wells within 7%. The other functionals are at the main one's lattice constant, so part of their spread is strain. In graphene and h-BN, RPBE gains about 0.8 eV for each Å by which the sheet's bonds lengthen in all, which can be most of a low barrier, and rev-vdW-DF2 a third of that. On the chalcogenides that turns the relaxations' noise into up to 0.01 eV, or all of helium's well. ", "definitions": "Energies count from the free, relaxed gas and the empty sheet, unless they say otherwise. The path runs from above the sheet to below it. A height is that of the gas's centre of mass over the sheet's middle plane, as that lies about the opening. A well is a minimum in which the gas is whole, and none of its atoms lies within 1.2 times their covalent radii's sum of one of the sheet's. A minimum that fails that test counts as bonded, but for a noble gas's. The energy that is simply called the well's is that of the lowest before the path's first hump, or where the faces are alike, of any deeper one after its last, whose mirror image would come first. One within the opening is any between the first and last humps, and can lie outside the sheet. The contacts are the shortest, and the tightest for the atoms' covalent radii, and needn't be whole shells. An element's widening is the mean move, away from the gas and within the sheet's plane, of its atom that is nearest to the gas and any up to 0.3 Å further. A tilt is the angle of the line from its O to the mean of its H from the upward normal.", "empty_sheet": {"cell": "B33O6N29", "lattice_constant_A": 2.498, "faces_are_alike": true, "widest_straight_channel_radius_to_the_nuclei_A": 2.55, "buckling_A": 0.01, "cell_moment_muB": 0, "gap_between_the_cells_levels_at_Γ_eV": {"r²SCAN+rVV10": 5.37, "HSE06+D3(BJ)": 5.85}, "about": "It was relaxed from the lowest form that an earlier search, in our DFT code, had found from starts near the plain cut. One whose atoms have hopped to other sites could be lower.", "largest_move_as_the_opening_relaxed_A": 0.1}, "free_gas": {"bonds_A": ["O–H 0.964", "O–H 0.964"], "moment_muB": 0}, "energies": {"top_over_the_free_gas_eV": {"r²SCAN+rVV10": 0.33, "HSE06+D3(BJ)": 0.48, "rev-vdW-DF2": 0.52, "RPBE+D3(0)": 0.72}, "well_over_the_free_gas_eV": {"r²SCAN+rVV10": -0.46, "HSE06+D3(BJ)": -0.37, "rev-vdW-DF2": -0.38, "RPBE+D3(0)": -0.39}, "top_over_the_well_eV": {"r²SCAN+rVV10": 0.79, "HSE06+D3(BJ)": 0.85, "rev-vdW-DF2": 0.9, "RPBE+D3(0)": 1.1}}, "agreement": {"top_over_the_free_gas": "The 4 functionals span 0.39 eV (118% of r²SCAN+rVV10's value), and agree on the sign.", "well_over_the_free_gas": "The 4 functionals span 0.090 eV (20% of r²SCAN+rVV10's value), and agree on the sign.", "note": "At the top the sheet's bonds are 0.14 Å shorter in all than when it is empty. By a fit across our cases, that alone raises RPBE+D3(0)'s value by about 0.1 eV, as the sheet isn't at its own lattice constant, so the spread here isn't that of the fully relaxed methods."}, "the_gas's_vibrations_per_cm": {"about": "Harmonic, with the sheet held still, and negative where imaginary. Those under about 100 are within the noise.", "free": [1612, 3812, 3924], "at_the_top": [282, 339, 397, 511, 563, 1600, 3859, 3924], "along_the_path": -147}, "what_zero_point_energy_would_add_to_the_top_eV": 0.132, "rates": {"about": "Passages a second through one opening, from the gas at 1 bar, by harmonic transition-state theory with no tunnelling: the prefactor times exp(−top/kT). The prefactor has the ideal gas's free energy, and its vibrations and zero-point energy, free and at the top, with the sheet held still and soft or imaginary modes taken as at least 50 cm⁻¹. It counts one saddle, however many alike there are, and assumes that the opening is empty, so it's rough, by a factor of ten or more. A method whose rate would exceed that at which the gas arrives at the channel is left out.", "at_25_C": {"the_gas's_entropy_J_per_mol_K": 189, "log10_of_arrivals_per_s": 8.9, "log10_of_the_prefactor_per_s": 2.8, "log10_of_the_rate_per_s": {"r²SCAN+rVV10": -2.8, "HSE06+D3(BJ)": -5.3, "rev-vdW-DF2": -6.0, "RPBE+D3(0)": -9.4}, "spread_in_decades": 6.6}, "at_400_C": {"the_gas's_entropy_J_per_mol_K": 217, "log10_of_arrivals_per_s": 8.7, "log10_of_the_prefactor_per_s": 3.8, "log10_of_the_rate_per_s": {"r²SCAN+rVV10": 1.4, "HSE06+D3(BJ)": 0.2, "rev-vdW-DF2": -0.1, "RPBE+D3(0)": -1.6}, "spread_in_decades": 2.9}}, "well_before_the_top": {"height_A": 1.79, "from_the_axis_A": 0.36, "tilt_degrees": 179, "own_bonds_A": ["O–H 0.968", "O–H 0.968"], "closest_contacts_A": ["H to O 2.18", "H to O 2.19", "H to O 2.38", "H to O 2.40"], "bader_charge_e": -0.01, "largest_move_of_a_sheet_atom_A": 0.16, "cell_moment_muB": 0, "gap_between_the_cells_levels_at_Γ_eV": {"r²SCAN+rVV10": 5.26, "HSE06+D3(BJ)": 5.92}}, "top_of_the_path": {"height_A": -0.01, "from_the_axis_A": 0.03, "tilt_degrees": 89, "own_bonds_A": ["O–H 0.960", "O–H 0.960"], "closest_contacts_A": ["H to O 1.86", "H to O 1.86", "H to O 1.92", "H to O 1.92", "O to O 2.53", "O to O 2.53"], "bader_charge_e": -0.03, "widening_A": {"O": 0.03}, "largest_move_of_a_sheet_atom_A": 0.27, "cell_moment_muB": 0, "gap_between_the_cells_levels_at_Γ_eV": {"r²SCAN+rVV10": 4.51, "HSE06+D3(BJ)": 5.36}, "energy_of_deforming_the_sheet_alone_eV": 0.11}, "path": {"about": "In r²SCAN+rVV10 on the quicker settings, with the smearing's entropy. Here energies count from the first image, in which the gas is already near the sheet, at about -0.14 eV from the free gas. The images include the saddles that were climbed. The others are only roughly relaxed, on springs, and can lie a few per cent over those. Of two humps that mirror each other only one was climbed.", "images_height_A": [3.55, 3.03, 2.5, 2.01, 1.65, 1.13, 0.57, -0.01, -0.59, -1.13, -1.63, -2.01, -2.51, -3.03, -3.55], "images_eV": [0.0, -0.1, -0.22, -0.31, -0.33, -0.16, 0.22, 0.45, 0.21, -0.15, -0.32, -0.32, -0.22, -0.09, 0.0], "images_tilt_degrees": [167, 170, 168, 173, 173, 161, 128, 89, 46, 18, 7, 5, 11, 13, 13], "saddles": [{"height_A": -0.01, "eV": 0.45}]}, "structures": {"about": "Cartesian positions in Å, from r²SCAN+rVV10, of the guest and then of 24 of the sheet's atoms about its way.", "cell": [[14.99, 0.0, 0.0], [-7.495, 12.982, 0.0], [0.0, 0.0, 14.0]], "empty": ["B -2.44 2.88 0.00", "O -1.20 2.25 0.00", "B 1.27 -3.55 0.00", "N 2.50 -4.32 0.00", "O 1.35 -2.17 0.00", "O 2.55 -0.08 0.00", "B 0.00 2.92 0.00", "O 1.20 2.25 0.00", "N 0.00 4.36 0.00", "B 2.53 -1.46 0.00", "N 3.77 -2.18 0.00", "B 3.71 0.67 0.00", "N 4.99 -0.01 0.00", "B 2.44 2.88 0.00", "N 3.69 2.13 0.00", "N -2.50 -4.32 0.00", "N -3.77 -2.18 0.00", "B -3.71 0.67 0.00", "O -2.55 -0.08 0.00", "N -3.69 2.13 0.00", "B -1.27 -3.55 0.00", "N 0.00 -4.26 0.00", "B -2.53 -1.46 0.00", "O -1.35 -2.17 0.00"], "well_before_the_top": ["O -0.01 0.36 1.84", "H -0.76 0.37 1.23", "H 0.75 0.36 1.24", "B -2.44 2.88 -0.08", "O -1.20 2.26 -0.16", "B 1.27 -3.55 0.03", "N 2.50 -4.32 0.02", "O 1.35 -2.17 0.03", "O 2.55 -0.09 0.06", "B 0.00 2.92 -0.12", "O 1.20 2.26 -0.16", "N 0.00 4.36 -0.05", "B 2.53 -1.47 0.04", "N 3.77 -2.18 0.03", "B 3.71 0.67 0.02", "N 4.99 -0.01 0.02", "B 2.44 2.88 -0.08", "N 3.68 2.13 -0.03", "N -2.50 -4.32 0.03", "N -3.77 -2.18 0.04", "B -3.71 0.67 0.02", "O -2.55 -0.09 0.07", "N -3.68 2.13 -0.03", "B -1.27 -3.55 0.03", "N 0.00 -4.26 0.02", "B -2.53 -1.47 0.05", "O -1.35 -2.17 0.03"], "top_of_the_path": ["O 0.00 -0.10 -0.01", "H 0.76 0.49 -0.11", "H -0.76 0.48 0.11", "B -2.45 2.90 0.09", "O -1.21 2.29 0.08", "B 1.28 -3.56 -0.11", "N 2.51 -4.33 -0.04", "O 1.38 -2.20 -0.26", "O 2.58 -0.10 -0.27", "B 0.00 2.95 0.03", "O 1.21 2.29 -0.02", "N 0.00 4.38 0.02", "B 2.53 -1.48 -0.21", "N 3.78 -2.18 -0.09", "B 3.73 0.67 -0.16", "N 5.00 -0.01 -0.08", "B 2.45 2.89 -0.06", "N 3.69 2.13 -0.11", "N -2.51 -4.33 0.01", "N -3.78 -2.18 0.08", "B -3.73 0.67 0.15", "O -2.58 -0.10 0.24", "N -3.69 2.13 0.12", "B -1.28 -3.56 0.06", "N 0.00 -4.26 -0.03", "B -2.53 -1.48 0.18", "O -1.38 -2.20 0.20"]}, "run_times": ["r²SCAN+rVV10 relaxations of the perfect sheet's unit in VASP, at eight lattice constants (2 atoms): 412 s on 8 vCPUs (AMD EPYC).", "r²SCAN+rVV10 relaxation in VASP, with any trials of other spin states, 5 runs (68 to 71 atoms): 237 to 856 s each on 16 vCPUs (AMD EPYC, Intel Xeon).", "r²SCAN+rVV10 relaxation in VASP, with any trials of other spin states (3 atoms): 185 s on 8 vCPUs (AMD EPYC).", "a search for resting places and paths, by the learned potential PET-MAD-S 1.6 (71 atoms): 466 s on 8 vCPUs (Intel Xeon).", "r²SCAN+rVV10 relaxation of one image across its path, in VASP, 15 runs (71 atoms): 209 to 1,036 s each on 16 vCPUs (AMD EPYC, Intel Xeon).", "r²SCAN+rVV10 search for a saddle in VASP, with the guest's vibrations and any trials of other spin states there (71 atoms): 2,101 s on 16 vCPUs (AMD EPYC).", "single points in VASP, with any trials of other spin states, by r²SCAN+rVV10, rev-vdW-DF2, RPBE+D3(0), 3 runs (68 to 71 atoms): 426 to 658 s each on 16 vCPUs (AMD EPYC, Intel Xeon).", "single points in VASP, with any trials of other spin states, by r²SCAN+rVV10, HSE06+D3(BJ), 3 runs (68 to 71 atoms): 299 to 384 s each on 32 vCPUs (AMD EPYC).", "single points in VASP, with any trials of other spin states, by r²SCAN+rVV10 (68 atoms): 226 s on 16 vCPUs (Intel Xeon).", "the guest's vibrations by finite differences, in r²SCAN+rVV10, in VASP (3 atoms): 719 s on 8 vCPUs (AMD EPYC).", "single points in VASP, with any trials of other spin states, by r²SCAN+rVV10, rev-vdW-DF2, RPBE+D3(0) (3 atoms): 181 s on 8 vCPUs (AMD EPYC).", "single points in VASP, with any trials of other spin states, by r²SCAN+rVV10, HSE06+D3(BJ) (3 atoms): 128 s on 8 vCPUs (AMD EPYC).", "single points in VASP, with any trials of other spin states, by r²SCAN+rVV10 (3 atoms): 125 s on 8 vCPUs (AMD EPYC)."]}